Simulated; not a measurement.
{"formula": "Sr2GaTaO6", "space_group": "I4/m", "property": "point defect", "of": {"defect": "interstitial H"}, "method": {"name": "r²SCAN supercell at one k-point, searched from several starting structures in PBEsol, corrected for its size, and set against HSE06's band edges", "program": "VASP 6.6.1, with our DFT code for the band edges and the permittivity, and pydefect 0.10.1 for the correction", "known_error": "Hydrogen's levels were 0.07 eV from measured ones on average in eight semiconductors, though in wide gaps it came out deep where a shallow state is also seen; formation energies were 0.5 eV off for Schottky and Frenkel pairs, nearly all in halides, and a like calculation of neutral oxygen vacancies was 0.8 eV off."}, "notes": ["Charges from +1 to −3 were calculated, in a supercell of 60 atoms whose images lie 9.6 Å apart. There, at one mean-value k-point, away from Γ, VASP relaxed 18 defect structures with PBEsol, and then, with r²SCAN, the best at each charge that the defect held. A relaxation stops, often at its first step in the second functional, once it is predicted to gain under 4 meV more in the first or 8 meV in the second, and that gain is counted. One that runs out of steps may have up to 50 meV left. The size correction (after Kumagai and Oba) uses a static permittivity of 25 to 27 by axis.", "A charge more negative than −1 would be unusual for this defect, and isn't counted. Its last electrons may be trapped on the host's atoms beside it. Whether a charge more negative than −1 is stable isn't known, since that turns on an energy that this method can't give.", "Only its likeliest places were calculated, so a lower one may have been missed. Only the nearest neighbours are listed, so longer bonds may be left out. In such a compound of Ta, HSE06's gap may be too wide as well as too narrow, and the levels' depths err with it. The edges' error also passes into the formation energies of charged states, and of those with a shallow or localised carrier.", "The remaining notes are on the crystal's structure and ground state.", "In a wide-gap oxide of Ti, V, Nb, Ta, Mo or W, the gap in r²SCAN is typically 0 to 15% below the measured edge of absorption, by our tests.", "With spin–orbit coupling a gap in r²SCAN is usually too narrow, so it needn't be nearer the real one than the gap without."], "caution": "Some of these results are doubtful; see the notes after them.", "values": {"host_band_gap_eV": 5.66, "stable_charges": [1, -1], "further_charges_may_be_stable": true, "transition_levels": [{"charges": "+1/-1", "above_valence_band_eV": 3.97, "below_conduction_band_eV": 1.69}], "formation_energy_with_fermi_level_at_valence_band_top_eV": {"+1": -1.28, "-1": 6.66}, "formation_energy_with_fermi_level_in_mid_gap_eV": 1.55, "growth_for_these_energies": {"favours_the_defect": "most", "chemical_potentials_from_elements_at_0_K_eV": {"H": -0.71}, "in_equilibrium_with": ["H₂ gas at 1000 K and 1 bar"]}}, "structure": {"cell": {"a": 5.561, "c": 7.927}, "sites": [["Sr", "4d", 0, 0.5, 0.25], ["Ga", "2a", 0, 0, 0], ["Ta", "2b", 0, 0, 0.5], ["O", "4e", 0, 0, 0.2503], ["O", "8h", 0.2222, 0.2777, 0]], "relaxed_in": "r²SCAN", "starting_structure": "a measured one from the Crystallography Open Database"}, "ground_state": {"method": "r²SCAN", "program": "our DFT code", "energy_above_hull_meV_per_atom": 0, "magnetic_order": "none"}, "notes_on_the_results": {"notes": ["Aligned by the mean electrostatic potential, HSE06's valence-band top lies 0.76 eV below r²SCAN's, and its conduction-band bottom 0.32 eV above r²SCAN's, whose gap is 4.59 eV with the supercell's settings. These values leave out spin–orbit coupling, which narrows the ground state's gap by 0.11 eV. Unless it is said below, a deep level stays put while those edges move, so its depth changes by that edge's shift.", "The level (+1/−1) takes more than one electron at once (negative U), and there the charge 0 lies 0.69 eV higher with its electron self-trapped (and its self-interaction taken out).", "At a charge of +1, it has 1 O at 0.99 Å. At a charge of −1, it has 1 Ta at 1.76 Å, 2 O at 2.06 Å and 2 Sr at 2.28 Å. At a charge of −2, with one unpaired electron and 77% of the atoms' spin on one Ta, it has 1 Ta at 1.79 Å, 2 O at 2.12 Å and 2 Sr at 2.19 to 2.25 Å.", "At a charge of −3 it or the atoms near it can rearrange, but the best such structure that was found misses being stable by 0.42 eV where it comes nearest: it has 1 Ta at 1.86 Å, 2 O at 2.08 to 2.20 Å, 1 Ga at 2.22 Å and 2 Sr at 2.30 Å, and one O atom has moved 1.1 Å away from it.", "The following capture's numbers are only for information, and aren't settled, since the energy of one of its two charges isn't. At a charge of −2 the defect can capture a hole from the valence-band top, which frees 5.49 eV. The atoms then move, by 2.1 amu^½ Å in mass-weighted distance, and give 1.00 eV to phonons, so the emission peaks at 4.48 eV. Of that relaxation, 0.42 eV is the correction for the cell's size, mostly for the ions' polarisation beyond it. The motion and its forces are only those within the cell. By the forces that set off that motion, the phonons' mean energy is 81 meV, and so the Huang–Rhys factor is 12. That makes the band 0.67 eV wide at half its height in the cold, and 0.70 eV at 300 K. The two states' parabolas cross 5.0 eV up, which is the classical barrier to capture without light. Any error in HSE06's gap passes into these energies.", "These numbers aren't settled, and are only for information. With the Fermi level at the valence-band top, the formation energy came out at 12.15 eV at a charge of −2 and 18.22 eV at −3. Counted from the valence-band top, the runs put the level (−1/−2) at 5.49 eV.", "With the Fermi level at the valence-band top, the formation energy is 3.38 eV at a charge of 0. By these runs that charge is never stable.", "H₂ is taken as no richer than at 1000 K and 1 bar, and all else is at 0 K. Steam and hydrogen's other gaseous compounds are counted only as solids at 0 K, so in a crystal that hydrogen reduces easily the true formation energy is higher. With the Fermi level less than 1.28 eV above the valence-band top its energy is below zero, so it would form until it had pushed the Fermi level back."]}, "run_times": {"this_property": ["Our DFT code, HSE06 single point with band energies (10 atoms, 4×4×4 k-mesh, bands at 3 k-points): 24 s on 16 vCPUs (AMD EPYC).", "Our DFT code, r²SCAN single point with band energies (10 atoms, 6×6×6 k-mesh, bands at 4 k-points): 11 s on 4 vCPUs (AMD EPYC).", "Our DFT code, r²SCAN DFPT Γ-point phonons, permittivity and Born charges with their ground state (10 atoms, 4×4×4 k-mesh, further k-points of its own for the field's response): 21 s on 16 vCPUs (Intel Xeon).", "pydefect, finite-size charge corrections, 26 runs: 2 to 4 s each on 4 vCPUs (AMD EPYC), summing to 68 s.", "Its runs, timed or not, include those on the perfect crystal, and any on an element, but not those behind its hull of competing phases."]}}